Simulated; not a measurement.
{"formula": "Cu3Sn(PO4)4", "space_group": "Pm", "property": "refractive index and optical absorption", "method": {"name": "r²SCAN by independent particles, moved to HSE06's gap, without excitons, local fields, phonons or spin–orbit coupling", "program": "dft", "known_error": "We have no test on magnets, and in our tests on 54 other crystals with direct gaps over 1.2 eV, it missed the refractive index measured below the gap by 3% on average."}, "notes": ["HSE06 can hold up moments and open a false gap in a compound of more than divalent copper that is really a metal.", "The onsets share the error of HSE06's gap. In our tests on nine magnetic oxides of copper, HSE06's gap was always wider than the measured one, by 1.4 eV on average.", "The remaining notes are on the crystal's structure and ground state.", "r²SCAN can choose the wrong magnetic order, or give one to a crystal that really has none."], "caution": "Some of these results are doubtful; see the notes after them.", "values": {"refractive_index_at_long_wavelengths": 2.28, "electronic_permittivity": 5.28, "refractive_index_at_589_nm": 2.22, "refractive_index_at_589_nm_by_polarisation": {"at 37° from c": 1.7, "at 35° from a": 2.04, "along b": 2.92}, "birefringence_at_long_wavelengths": 0.756, "birefringence_at_589_nm": 1.219, "abbe_number": null, "onset_of_direct_absorption_at_1_per_μm_eV": 1.55, "onset_above_band_gap_eV": 0.1, "onset_of_direct_absorption_at_10_per_μm_eV": 1.55, "direct_absorption_at_589_nm_per_μm": 14, "efficiency_of_an_ideal_solar_cell_0.5_μm_thick_by_direct_absorption_percent": 28.8}, "structure": {"cell": {"a": 5.027, "b": 5.987, "c": 9.917, "beta": 92.35}, "sites": [["Cu", "1a", 0, 0, 0], ["Cu", "1a", 0.243, 0, 0.4977], ["Cu", "1b", 0.5023, 0.5, 0.8861], ["Sn", "1b", 0.8362, 0.5, 0.403], ["P", "1a", 0.4342, 0, 0.8051], ["P", "1a", 0.8019, 0, 0.2883], ["P", "1b", 0.2995, 0.5, 0.59], ["P", "1b", 0.961, 0.5, 0.0789], ["O", "1a", 0.0993, 0, 0.3221], ["O", "1a", 0.1347, 0, 0.8309], ["O", "1a", 0.4632, 0, 0.6527], ["O", "1a", 0.76, 0, 0.1345], ["O", "1b", 0.031, 0.5, 0.2321], ["O", "1b", 0.2631, 0.5, 0.7407], ["O", "1b", 0.5934, 0.5, 0.5608], ["O", "1b", 0.6564, 0.5, 0.0583], ["O", "2c", 0.0946, 0.299, 0.0132], ["O", "2c", 0.1354, 0.3084, 0.5175], ["O", "2c", 0.5842, 0.2, 0.8712], ["O", "2c", 0.6602, 0.2052, 0.3507]], "relaxed_in": "r²SCAN", "starting_structure": "a calculated one from the Materials Project"}, "ground_state": {"method": "r²SCAN", "program": "dft", "energy_above_hull_meV_per_atom": 80, "magnetic_order": "antiferromagnetic"}, "notes_on_the_results": {"notes": ["Every transition is moved up by 1.06 eV, which makes the least direct gap 1.55 eV, as in HSE06. The band gap in HSE06 is 1.45 eV, and without phonons nothing is absorbed between the two.", "The transition across r²SCAN's least direct gap is weak: its Kane energy 2|p|²/m is 0.05 eV, as a mean over polarisations. No transition at that point up to 3.0 eV higher has a mean Kane energy of 1 eV. But absorption is strong just above that gap, so the transition across the least direct gap doesn't describe the edge.", "Up to 9 eV, the mean ε₂, smoothed, has peaks of 7.1 at 1.7 eV, 2.2 at 4.2 eV and 0.98 at 5.4 eV.", "Light of 589 nm lies above the direct gap, so the index there is the real part of a complex one, which we haven't tested and which can change fast with the wavelength. The mean index rises by 0.1901 from 656 to 486 nm, for an Abbe number of 6.5, which doesn't count, since the crystal absorbs at or near those wavelengths.", "The mean indices, the absorption, its onsets and the efficiency are from n and k averaged over the three principal polarisations, whose permittivities are the eigenvalues of the complex tensor. The electronic permittivity is the mean of those eigenvalues in the static limit, and so needn't be the mean index squared. At 589 nm the three polarisations have indices of 1.76, 1.99 and 2.92, and coefficients 4πk/λ of 7.1, 2.5 and 34 per μm. The principal polarisations aren't all linear here, so their indices differ from those of linear ones, which give the birefringence. Where the polarisations differ much, a real film or powder can be far from their mean, depending on its grains' size and orientation.", "Sunlight (AM1.5G) offers 31.0 mA/cm² above the band gap of 1.45 eV, of which a film 500 nm thick on a mirror, with no reflection at its front, absorbs 27.3 by direct transitions. With only the radiative loss of a perfect absorber with that gap, a film's efficiency would be 28.8%. That is as uncertain as the absorption near the edge.", "The shift exceeds the gap that it corrects, so the strength of the absorption near the edge is uncertain. Where that absorption is strong, the index is uncertain too, even at long wavelengths. In a magnet one shift for all transitions is crude, and those within an ion's own shell, which colour many such crystals, are missing. Local fields, which are strong in a molecule or a molecular ion, would lower the index most along its bonds, and can halve the birefringence.", "The remaining notes are on the crystal's structure and ground state.", "Without a U, the gap in r²SCAN of a compound with moments on an open d shell can be several times too narrow."]}, "run_times": {"this_property": ["HSE06 single point with band energies (48 atoms, 16 k-points, bands at 4 k-points, spin-polarised): 2.9 min on 32 vCPUs (AMD EPYC).", "r²SCAN single point with independent-particle optics, 2 runs (48 atoms, 64 k-points, spin-polarised): 4.0 min (1 k-point for the optics, 54 empty bands) and 4.2 h (133 empty bands) on 16 vCPUs (AMD EPYC).", "Together these used 70 vCPU-hours."]}}